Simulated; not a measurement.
{"material": "amorphous Si₉₃Sr₇ oxynitride with 90% N", "family": "silicate glasses and oxynitrides", "design": {"base": "Si", "second": "Sr", "second_percent": 7, "third": null, "third_percent": 0, "fourth": null, "fourth_percent": 0, "nitrogen": 90}, "nominal_atomic_percent": {"N": 51.39, "O": 5.71, "Si": 39.9, "Sr": 3.0}, "method": "One cell of this glass, which learned potentials quenched from the melt and DFT then relaxed. One cell's values scatter about the glass's. Springs kept the hot anions from pairing. So fast a quench leaves more disorder than a real glass has, and the composition may really crystallise or unmix. VASP then calculated the cells in r²SCAN+rVV10 at one k-point, without spin. A cell counts as relaxed if no force is over 0.15 eV/Å. A learned potential proposes how the ions follow a strain or a field, and directions in which it slides are pinned. That can leave one cell's modulus a fifth too high. The moduli are Voigt's averages, an upper bound. Neighbours are counted within 1.32 times the cation's usual distance to its three nearest anions, and their means are over the cations. The mean bond length averages each kind of bond's median. The formation energy is from the elements' crystals and molecules, whose runs had their own cutoff and k-meshes, with no correction. The electrons' responses are plain r²SCAN's. The spectrum is of independent electrons on a finer mesh, with the empty bands raised by HSE06's shift. Tauc's line is fitted where α is 30,000 to 200,000 per cm, and no gap is given where it ends well below the cells' lowest transitions. The index is at 633 nm, from ε∞ in a finite field, with that spectrum's dispersion.", "check_against_measurements": {"summary": "Against measurements on dense films and bulk glasses of oxides and oxynitrides, this method's mean error, and its root-mean-square error in a change, were: density 1% low and 5% (45 cases); Young's modulus 18% low and 21% (29 cases); index 1% high and 3% (34 cases); dielectric constant κ 3% low and 37% (76 cases); Tauc gap 13% low and 23% (31 cases, and 1 with no value). Over amorphous materials of all sorts, they were 1% high and 2% for 50 bond lengths, and 1% high and 13% for 53 coordination numbers. No formation energy or thermal conductivity was compared.", "properties": {"density": {"bar": "met", "least_change_taken_as_resolved": "12%"}, "Young's modulus": {"bar": "missed, with an error in a change of 21% (23% among films), against a bar of 11% and 64% for predicting no change", "least_change_taken_as_resolved": "26%"}, "refractive index": {"bar": "missed, with an error in a change of 4.1% among films, against a bar of 3.5% and 19% for predicting no change", "least_change_taken_as_resolved": "7%"}, "dielectric constant κ": {"bar": "missed, with an error in a change of 37% (45% among films), against a bar of 15% and 90% for predicting no change", "least_change_taken_as_resolved": "45%"}, "Tauc gap": {"bar": "missed, with an error in a change of 23%, against a bar of 9% and 39% for predicting no change", "least_change_taken_as_resolved": "26%"}, "mean bond length": {"bar": "missed, with an error in a change of 2.7% among films, against a bar of 2% and 22% for predicting no change", "least_change_taken_as_resolved": "4%"}, "mean coordination number": {"bar": "missed, with an error in a change of 13% (15% among films), against a bar of 10% and 69% for predicting no change", "least_change_taken_as_resolved": "17%"}}}, "atoms_in_the_cell": {"N": 52, "O": 5, "Si": 40, "Sr": 3}, "density_g_per_cm3": 3.16, "youngs_modulus_gpa": 204.119, "mean_coordination": 4.279, "mean_bond_length_angstrom": 1.866, "formation_energy_ev_per_atom": -1.234, "bulk_modulus_gpa": 134.165, "shear_modulus_gpa": 81.881, "failures": [], "structure_from_the_learned_potential": {"cubic_cell_side_angstrom": 10.502, "positions_angstrom": {"N": [[3.908, 2.292, 6.584], [8.068, 3.914, 8.449], [10.206, 3.262, 6.452], [2.712, 5.598, 10.232], [5.974, 7.158, 6.995], [8.57, 9.922, 2.661], [6.664, 0.534, 3.985], [7.819, 4.611, 0.664], [4.236, 6.467, 3.843], [9.138, 8.827, 0.309], [4.861, 4.677, 1.255], [7.894, 1.6, 6.968], [10.042, 2.059, 8.934], [8.551, 7.082, 6.588], [0.648, 9.298, 1.873], [2.428, 8.565, 3.903], [7.93, 4.906, 3.476], [10.496, 4.635, 9.74], [0.867, 10.256, 9.865], [5.599, 6.016, 9.799], [7.917, 2.31, 2.44], [5.426, 9.115, 2.998], [2.633, 0.289, 1.682], [3.149, 7.288, 6.201], [10.245, 4.191, 2.327], [7.133, 8.356, 9.011], [1.684, 1.939, 5.079], [3.126, 7.964, 1.512], [4.356, 3.413, 9.225], [8.231, 9.53, 5.96], [1.85, 4.19, 8.136], [9.387, 7.108, 2.559], [6.981, 7.329, 4.385], [5.488, 9.229, 5.795], [6.323, 2.962, 4.888], [3.989, 3.763, 4.12], [2.415, 2.938, 2.609], [5.001, 2.111, 2.271], [9.371, 1.232, 4.595], [2.788, 9.945, 6.468], [3.858, 0.661, 4.257], [1.595, 6.182, 2.382], [4.333, 8.36, 8.559], [0.975, 7.299, 9.993], [0.006, 1.47, 1.888], [6.569, 6.855, 1.962], [2.103, 1.733, 8.553], [6.575, 10.215, 0.719], [9.764, 8.733, 8.246], [0.418, 8.372, 5.796], [0.131, 0.432, 6.875], [2.063, 4.751, 5.358]], "O": [[8.713, 6.412, 9.325], [1.493, 2.836, 0.296], [0.366, 5.937, 7.142], [4.695, 4.851, 6.243], [10.321, 5.927, 4.637]], "Si": [[0.676, 0.847, 8.46], [6.84, 9.985, 2.419], [5.699, 7.386, 8.709], [8.782, 4.835, 9.648], [5.622, 7.427, 3.321], [7.969, 0.699, 5.577], [2.356, 3.379, 4.378], [5.218, 10.103, 4.408], [0.837, 2.992, 1.768], [4.218, 3.661, 2.423], [7.85, 6.518, 3.142], [2.137, 8.62, 5.632], [0.09, 1.735, 5.686], [3.228, 2.919, 8.092], [2.274, 9.228, 2.361], [2.881, 7.117, 3.066], [3.012, 0.953, 5.766], [9.135, 1.088, 2.907], [4.855, 3.322, 5.528], [3.594, 5.814, 5.437], [0.934, 4.455, 6.658], [4.259, 4.866, 10.08], [8.931, 2.686, 7.689], [4.496, 8.261, 6.861], [7.549, 9.178, 10.387], [3.496, 1.338, 2.724], [0.924, 0.283, 1.046], [10.14, 6.876, 5.955], [0.011, 8.712, 9.749], [1.274, 5.667, 9.244], [8.508, 7.57, 8.244], [9.84, 9.433, 6.657], [7.052, 8.149, 5.925], [6.451, 2.172, 3.44], [8.464, 3.976, 2.225], [0.014, 5.833, 2.985], [0.823, 3.14, 9.321], [9.565, 8.706, 1.973], [2.094, 6.831, 0.743], [6.322, 5.613, 0.828]], "Sr": [[3.597, 10.267, 9.656], [7.316, 4.944, 6.067], [6.634, 2.398, 9.998]]}}, "structure_relaxed_by_dft": {"cubic_cell_side_angstrom": 10.487, "positions_angstrom": {"N": [[3.874, 2.304, 6.553], [8.027, 3.882, 8.472], [10.164, 3.266, 6.444], [2.722, 5.593, 10.195], [5.978, 7.152, 6.991], [8.558, 9.907, 2.658], [6.66, 0.539, 4.007], [7.815, 4.608, 0.682], [4.243, 6.46, 3.837], [9.127, 8.802, 0.311], [4.861, 4.669, 1.254], [7.849, 1.629, 6.916], [10.005, 2.033, 8.927], [8.538, 7.064, 6.576], [0.655, 9.285, 1.864], [2.436, 8.562, 3.894], [7.937, 4.904, 3.484], [10.475, 4.611, 9.717], [0.872, 10.226, 9.837], [5.597, 6.007, 9.79], [7.908, 2.304, 2.438], [5.418, 9.117, 2.996], [2.636, 0.289, 1.66], [3.138, 7.275, 6.182], [10.239, 4.176, 2.337], [7.117, 8.35, 9.004], [1.659, 1.939, 5.048], [3.134, 7.944, 1.513], [4.36, 3.397, 9.212], [8.214, 9.518, 5.96], [1.847, 4.184, 8.121], [9.389, 7.096, 2.563], [6.975, 7.333, 4.369], [5.475, 9.212, 5.798], [6.291, 2.999, 4.856], [3.96, 3.815, 4.115], [2.42, 2.916, 2.602], [5.005, 2.112, 2.274], [9.352, 1.227, 4.58], [2.764, 9.945, 6.452], [3.844, 0.666, 4.243], [1.609, 6.156, 2.376], [4.308, 8.323, 8.55], [0.976, 7.274, 9.976], [0.006, 1.465, 1.871], [6.571, 6.857, 1.953], [2.084, 1.74, 8.546], [6.582, 10.222, 0.726], [9.746, 8.715, 8.231], [0.414, 8.36, 5.775], [0.126, 0.435, 6.853], [2.049, 4.744, 5.361]], "O": [[8.688, 6.39, 9.302], [1.495, 2.821, 0.292], [0.374, 5.939, 7.148], [4.693, 4.859, 6.255], [10.324, 5.913, 4.636]], "Si": [[0.666, 0.835, 8.44], [6.833, 9.97, 2.427], [5.69, 7.371, 8.704], [8.766, 4.816, 9.646], [5.614, 7.432, 3.309], [7.944, 0.69, 5.545], [2.333, 3.385, 4.362], [5.196, 10.091, 4.418], [0.844, 2.981, 1.765], [4.215, 3.663, 2.428], [7.845, 6.512, 3.137], [2.13, 8.611, 5.617], [0.072, 1.742, 5.676], [3.222, 2.916, 8.081], [2.278, 9.216, 2.35], [2.886, 7.107, 3.064], [2.985, 0.963, 5.739], [9.129, 1.083, 2.894], [4.827, 3.341, 5.515], [3.586, 5.794, 5.418], [0.923, 4.445, 6.652], [4.261, 4.854, 10.06], [8.891, 2.664, 7.696], [4.487, 8.226, 6.852], [7.548, 9.175, 10.37], [3.495, 1.331, 2.706], [0.927, 0.281, 1.025], [10.128, 6.866, 5.95], [0.014, 8.687, 9.731], [1.268, 5.648, 9.221], [8.484, 7.557, 8.23], [9.828, 9.418, 6.645], [7.049, 8.135, 5.914], [6.441, 2.174, 3.438], [8.461, 3.969, 2.236], [0.027, 5.821, 2.981], [0.821, 3.116, 9.298], [9.56, 8.693, 1.972], [2.107, 6.812, 0.734], [6.321, 5.607, 0.829]], "Sr": [[3.622, 10.267, 9.609], [7.331, 4.898, 6.075], [6.63, 2.383, 10.08]]}}, "run_times": ["melt and quench on the learned potential PET-MAD-S 1.6 (with VASP's single points, to correct its pressure), 6 runs (98 to 100 atoms): 5,324 to 6,811 s each on 4 vCPUs (AMD EPYC, Intel Xeon).", "r²SCAN+rVV10 relaxation in VASP, 6 runs (98 to 100 atoms): 162 to 477 s each on 16 vCPUs (AMD EPYC, Intel Xeon).", "r²SCAN response to a field in VASP, 4 runs (98 to 100 atoms): 480 to 808 s each on 16 vCPUs (AMD EPYC, Intel Xeon).", "r²SCAN+rVV10 force constants in VASP, 4 runs (98 to 100 atoms): 355 to 902 s each on 16 vCPUs (AMD EPYC, Intel Xeon).", "r²SCAN+rVV10 elastic constants in VASP, 6 runs (98 to 100 atoms): 506 to 709 s each on 16 vCPUs (AMD EPYC, Intel Xeon).", "HSE06 levels in VASP, 4 runs (98 to 100 atoms): 111 to 177 s each on 16 vCPUs (AMD EPYC, Intel Xeon).", "r²SCAN optical spectrum in VASP, 4 runs (98 to 100 atoms): 295 to 484 s each on 16 vCPUs (AMD EPYC, Intel Xeon)."]}